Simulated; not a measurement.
{"formula": "C10H11Cl4GaN2", "space_group": "Cmc2_1", "property": "orbital make-up of the electronic states", "method": {"name": "r²SCAN+rVV10, with Löwdin's projections of the states", "program": "our DFT code", "known_error": "In our tests on 61 crystals, our DFT code and VASP agreed within 0.05 eV on a centre and 1 point on a share nine times in ten, but another choice of orbitals often changes a share by 10 to 60% of itself, and typically moves a centre by 0.1 eV, or by 0.3 for an early metal's d and 0.7 for a metal's p."}, "notes": ["Our DFT code projects the states on free atoms' orbitals, made orthogonal by Löwdin's method, and our own script averages over energy, so counts and shares are approximate.", "A shell's centre is the mean energy of the middle 80% of its filled states, over all its element's atoms, and its marks are the means around their 10% and 90% points. Its count includes its share of the bonds, so a formally empty shell has one too.", "Energies are from the valence-band top, and states are counted down to −12 eV, or −17 for Ga 4s. A shell may have gaps between its marks, so its centre is a mean and needn't be a level. Weight in a distant band can pull a mark far out, and the centre too.", "The shares of the highest filled and the lowest empty state are means over any states that are degenerate with them. Those within 0.3 eV can differ, since a flatter band nearby can outweigh that state.", "The rest of the states lies in shells that aren't named, such as most elements' outer s, or in no orbital, as between the atoms.", "The remaining notes are on the crystal's structure and ground state.", "In a crystal of molecules, the gap in r²SCAN+rVV10 was typically 35 to 45% narrower than by G₀W₀ in our tests."], "caution": "Some of these results are doubtful; see the notes after them.", "structure": {"cell": {"a": 8.959, "b": 11.793, "c": 13.327}, "sites": [["N", "4a", 0, 0.1468, 0], ["N", "4a", 0, 0.1491, 0.2023], ["H", "4a", 0, 0.122, 0.7114], ["H", "4a", 0, 0.1396, 0.488], ["H", "4a", 0, 0.1511, 0.1205], ["H", "8b", 0.2306, 0.1482, 0.205], ["H", "8b", 0.2301, 0.1468, 0.993], ["H", "8b", 0.2401, 0.1409, 0.3929], ["H", "8b", 0.24, 0.1284, 0.8073], ["Ga", "4a", 0, 0.4816, 0.0496], ["C", "4a", 0, 0.1296, 0.7924], ["C", "4a", 0, 0.1428, 0.4068], ["C", "8b", 0.1283, 0.1425, 0.9489], ["C", "8b", 0.1309, 0.1474, 0.2509], ["C", "8b", 0.134, 0.1441, 0.3544], ["C", "8b", 0.1334, 0.1337, 0.8452], ["Cl", "4a", 0, 0.3459, 0.611], ["Cl", "4a", 0, 0.49, 0.8859], ["Cl", "8b", 0.2018, 0.3955, 0.1014]], "relaxed_in": "r²SCAN+rVV10", "starting_structure": "a measured one from the Crystallography Open Database"}, "values": {"filled_shells": {"N 2p": {"electrons_per_atom": 3.5, "centre_eV": -4.68, "lower_mark_eV": -10.1, "upper_mark_eV": -0.5}, "H 1s": {"electrons_per_atom": 0.7, "centre_eV": -5.48, "lower_mark_eV": -9.8, "upper_mark_eV": -2.8}, "Ga 4s": {"electrons_per_atom": 0.9, "centre_eV": -8.03, "lower_mark_eV": -14.7, "upper_mark_eV": -5.2}, "Ga 4p": {"electrons_per_atom": 0.9, "centre_eV": -2.74, "lower_mark_eV": -3.2, "upper_mark_eV": -2.3}, "C 2p": {"electrons_per_atom": 2.9, "centre_eV": -4.36, "lower_mark_eV": -9.2, "upper_mark_eV": -0.7}, "Cl 3p": {"electrons_per_atom": 5.5, "centre_eV": -1.55, "lower_mark_eV": -3.5, "upper_mark_eV": -0.8}}, "shares_within_0.3_eV_of_the_valence_band_top_percent": {"C 2p": 94, "Cl 3p": 5, "N 2p": 1, "the rest": 1}, "shares_within_0.3_eV_of_the_conduction_band_bottom_percent": {"C 2p": 72, "N 2p": 23, "the rest": 4}, "shares_of_the_highest_filled_state_percent": {"C 2p": 92, "Cl 3p": 7}, "shares_of_the_lowest_empty_state_percent": {"C 2p": 74, "N 2p": 21, "the rest": 4}}, "ground_state": {"method": "r²SCAN+rVV10", "program": "our DFT code", "energy_above_hull_meV_per_atom": 172, "magnetic_order": "none"}, "notes_on_the_results": {"notes": ["What a shell has below the lowest energy that is counted, as in the 2s bands of N, O and F, is left out, so its count can be short. That limit may run through a band here, so the marks and centres of N 2p may depend on it."]}, "run_times": {"this_property": ["Our DFT code, r²SCAN+rVV10 single point with density of states (56 atoms, 48 k-points, 320-point k-mesh for the density of states): 3.2 min on 16 vCPUs (AMD EPYC)."]}}